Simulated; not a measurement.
{"formula": "ZnSnAs1.5P0.5", "space_group": "I-42d", "property": "random alloy", "of": {"alloy": "ZnSn(As1-xPx)2", "x": 0.25}, "method": {"name": "r²SCAN+rVV10 on a special quasirandom cell of 96 atoms, at 0 K and without the entropy of mixing; the gap is HSE06's without spin–orbit coupling, self-consistent on one k-point, plus what a dense mesh adds in the end members, and with degenerate band edges averaged", "program": "The DFT code, and icet 4.0 for the arrangement", "known_error": "In our tests on 14 alloys of tetrahedral semiconductors, the gap (with spin–orbit coupling, where that was calculated) was on average 0.2 eV narrower than the measured one (mostly at low temperature); outside the nitrides the bowing was on average 0.1 eV off, and usually too small; and six alloys' interaction parameters lay on average 0.03 eV from those fitted to phase diagrams, usually above."}, "notes": ["The distances are means over each shared site's 4 nearest atoms."], "values": {"band_gap_eV": 0.99, "band_gap_with_spin_orbit_eV": 0.91, "gap_type": "direct", "valence_top_at": "Γ", "conduction_bottom_at": "Γ", "bowing_at_this_x_eV": 0.08, "end_members_gaps_in_this_structure_eV": {"ZnSnAs2": 0.76, "ZnSnP2": 1.73}, "mixing_energy_meV_per_atom": 2.8, "interaction_parameter_eV_per_shared_site": 0.03, "formation_energy_eV_per_atom": -0.25, "density_g_per_cm3": 5.33, "volume_Å3_per_atom": 24.28, "volume_above_vegards_law_percent": 0.0, "mean_nearest_neighbour_distances_Å": {"Zn–As": 2.45, "Zn–P": 2.37, "Sn–As": 2.61, "Sn–P": 2.54}}, "structure": {"cell": {"a": 5.785, "c": 11.608}, "sites": [["Zn", "4a", 0, 0, 0], ["Sn", "4b", 0, 0, 0.5], [{"As": 0.75, "P": 0.25}, "8d", 0.2264, 0.25, 0.125]], "relaxed_in": "r²SCAN+rVV10", "starting_structure": "one between the relaxed ZnSnAs2 and ZnSnP2, both begun in the structure of ZnSnAs2, which is a measured one from the Crystallography Open Database"}, "ground_state": {"method": "r²SCAN+rVV10", "program": "dft", "energy_above_hull_meV_per_atom": 3}, "notes_on_the_results": {"notes": ["The gap with spin–orbit coupling is HSE06's, less the 0.08 eV that the coupling takes from r²SCAN+rVV10's gap in this cell.", "The structure is the supercell's average, in ZnSnAs2's symmetry, and the atoms lie up to 0.14 Å from its sites. A learned potential took the relaxation's first steps, and DFT finished it.", "The formation energy is relative to hcp Zn, grey Sn, black P (measured enthalpies usually start from red P or else from white P, which lies higher) and grey As."]}, "run_times": {"this_property": ["r²SCAN+rVV10 single point, 6 runs (8 atoms): from 6 s (75 k-points) to 12 s (75 k-points, spin-polarised) on 4 vCPUs (AMD EPYC), summing to 54 s.", "r²SCAN+rVV10 relaxation (8 atoms, 5×5×5 k-mesh, 5 steps): 11 s on 4 vCPUs (AMD EPYC).", "r²SCAN+rVV10 single point with band energies, 2 runs (8 atoms, 147 k-points): 7 s (bands at 3 k-points) and 15 s (bands at 70 k-points) on 4 vCPUs (AMD EPYC).", "r²SCAN+rVV10+SOC single point with band energies, 2 runs (8 atoms, 75 k-points): 11 s (bands at 8 k-points) and 13 s (with a search for the band edges over many further k-points) on 16 vCPUs (AMD EPYC).", "The learned potential PET-MAD, first guess at the structure, which DFT may not use (8 atoms): 8 s on 4 vCPUs (AMD EPYC).", "r²SCAN+rVV10 single point, 4 runs (8 atoms): from 10 s (200 k-points) to 14 s (96 k-points) on 4 vCPUs (AMD EPYC), summing to 47 s.", "r²SCAN+rVV10 relaxation (8 atoms, 75 k-points, 5 steps): 13 s on 4 vCPUs (AMD EPYC).", "r²SCAN+rVV10 relaxation (96 atoms, 2×2×2 k-mesh, 5 steps): 2.4 min on 16 vCPUs (AMD EPYC).", "r²SCAN+rVV10 single point with band energies, 4 runs (8 atoms): from 4 s (75 k-points, bands at 16 k-points) to 11 s (75 k-points, bands at 38 k-points) on 4 vCPUs (AMD EPYC), summing to 33 s.", "r²SCAN+rVV10 single point with band energies (96 atoms, 1 k-point, bands at 1 k-point): 23 s on 16 vCPUs (AMD EPYC).", "The learned potential PET-MAD, relaxations of the shaken end members, with the choice of their supercell (96 atoms): 95 s on 4 vCPUs (AMD EPYC).", "HSE06 single point with band energies, 4 runs (8 atoms, bands at 5 k-points): from 16 s to 23 s (both of those: 75 k-points) on 16 vCPUs (AMD EPYC), summing to 77 s.", "icet and the learned potential PET-MAD, search for a special quasirandom structure, and its relaxation to start DFT from (96 atoms): 48 s on 4 vCPUs (AMD EPYC).", "r²SCAN+rVV10+SOC single point with band energies, 2 runs (8 atoms, 12 k-points, bands at 5 k-points): 18 to 24 s each on 4 vCPUs (AMD EPYC).", "r²SCAN+rVV10+SOC single point with band energies (96 atoms, 1 k-point, bands at 1 k-point): 1.8 min on 16 vCPUs (AMD EPYC).", "HSE06 single point with unfolded bands (96 atoms, 1 k-point, bands at 1 k-point): 15 min on 32 vCPUs (AMD EPYC).", "Together these used 10 vCPU-hours.", "Of these, the runs added for a random alloy's supercell (methods run: r²SCAN+rVV10, a learned potential, HSE06, r²SCAN+rVV10+SOC) used 10 vCPU-hours.", "A calculation may also rest on runs that weren't added for it.", "Its runs, timed or not, include those on its pure end members."]}}